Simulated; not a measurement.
{"formula": "BaF2", "space_group": "Fm-3m", "property": "relaxed structure and ground state", "method": {"name": "PBE+D3", "program": "dft", "in_general": "The crystal is relaxed with density functional theory in a plane-wave PAW code, using PBE+D3, with spin. That is PBE, a GGA functional, with the D3(BJ) correction for dispersion forces. DFT starts from a learned potential's guess (PET-MAD or PET-OMat) where that lies near the starting structure, and from the starting structure too where the guess goes far. A few collinear magnetic orders are tried wherever a moment survives, and the relaxation keeps the starting symmetry unless such an order lowers it. All this is at 0 K, for perfectly ordered crystals, without zero-point energy, spin–orbit coupling or a Hubbard U."}, "values": {"volume_Å3_per_atom": 19.92, "density_g_per_cm3": 4.87, "formation_energy_eV_per_atom": -3.955, "band_gap_eV": 6.81, "least_direct_gap_eV": 6.91, "magnetic_order": "none"}, "structure": {"cell": {"a": 6.207}, "sites": [["Ba", "4a", 0, 0, 0], ["F", "8c", 0.25, 0.25, 0.25]], "relaxed_in": "PBE+D3", "starting_structure": "a measured one from the Crystallography Open Database", "before_relaxation": {"space_group": "Fm-3m", "cell": {"a": 6.2}, "sites": [["Ba", "4a", 0, 0, 0], ["F", "8c", 0.25, 0.25, 0.25]]}}, "measured": ["Measured at an unlisted temperature: a = 6.200 Å (Wyckoff, Crystal Structures, volume 1, 1963; COD 9009004). The relaxed volume is 0.3% larger."], "notes_on_the_results": {"notes": ["Relaxed BaF₂: space group Fm-3m, 3 atoms in the primitive cell, 19.92 Å³ per atom, 4.87 g/cm³", "Neighbours: Ba has 8 F at 2.69 Å [BaF₈ cube]. F has 4 Ba at 2.69 Å.", "Formation energy: −3.955 eV per atom, from bcc Ba (space group Im-3m) and F₂ molecules.", "Magnetism: no moments survive from a start with parallel spins.", "Band gap (PBE+D3): 6.81 eV, indirect, from a point near k = (0.46, 0.46, 0) to Γ. The least direct gap is 6.91 eV, at Γ. Here k is in the reciprocal axes of the conventional cell."]}, "run_times": {"this_calculation": ["PBE+D3 single point, 2 runs (3 atoms): 1 s (9×9×9 k-mesh) and 4 s (6×6×6 k-mesh, spin-polarised) on 4 vCPUs (Intel Xeon).", "PBE+D3 relaxation (3 atoms, 6×6×6 k-mesh, 4 steps): 7 s on 4 vCPUs (Intel Xeon).", "PBE+D3 single point with band energies, 2 runs (3 atoms, 6×6×6 k-mesh): 2 s (bands at 46 k-points) and 3 s (bands at 11 k-points) on 4 vCPUs (Intel Xeon).", "s-dftd3, D3 dispersion energies at several volumes (3 atoms): 1 s on 4 vCPUs (AMD EPYC).", "Together these used 72 vCPU-seconds."]}}